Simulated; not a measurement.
{"formula": "Sr2Zn", "space_group": "C2/m", "property": "Bader charges", "method": {"name": "r²SCAN, with Bader's analysis of the density", "program": "our DFT code", "known_error": "In our tests on over 100 crystals, our DFT code's and VASP's mean charges of an element differed by 0.01 e in the median, and by about 0.3 e at most, in perchlorates, where our DFT code's match a calculation with all the electrons."}, "notes": ["Sites are numbered by element in the order of the structure's list, and are given only where an element's atoms differ by 0.05 e or more.", "A Bader charge is not an oxidation state: in a salt it's usually smaller, and in an alloy it also counts how the atoms share the space.", "Our own script averages the atoms' charges, and gives any maximum of the density on a bond between two like atoms of a non-metal or metalloid to those atoms.", "Electrons between the atoms, as in an electride, count as an atom's unless the density has a maximum there."], "caution": "The crystal's structure or ground state is in some doubt; see the notes after the results.", "structure": {"cell": {"a": 14.585, "b": 4.346, "c": 9.506, "beta": 127.39}, "sites": [["Sr", "4i", 0.0828, 0, 0.3813], ["Sr", "4i", 0.3215, 0, 0.9138], ["Zn", "4i", 0.3958, 0, 0.338]], "relaxed_in": "r²SCAN", "starting_structure": "a calculated one from the Alexandria database"}, "values": {"mean_charges_e": {"Sr": 0.93, "Zn": -1.85}, "charges_of_unlike_sites_e": {"Sr1": 1.05, "Sr2": 0.8}, "mean_basin_volumes_Å3": {"Sr": 34.1, "Zn": 51.5}}, "ground_state": {"method": "r²SCAN", "program": "our DFT code", "energy_above_hull_meV_per_atom": 20, "magnetic_order": "none"}, "notes_on_the_results": {"notes": ["The remaining notes are on the crystal's structure and ground state.", "Another structure of this formula, one built by analogy with a form of Sr₂Mg, in space group I4/mmm, lies 15 meV per atom below the crystal."]}, "run_times": {"this_property": ["Our DFT code, r²SCAN single point with Bader charges (6 atoms, 432 k-points): 11 s on 16 vCPUs (AMD EPYC)."]}}